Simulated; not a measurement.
{"material": "amorphous Sn₇₀Si₁₆Zn₁₄ oxide", "nominal_atomic_percent": {"O": 65.03, "Si": 5.59, "Sn": 24.48, "Zn": 4.9}, "how_its_cells_were_made": "The learned potential PET-MAD-S 1.6 cooled 6 melts of about 101 atoms (starting temperature 3200 to 3700 K) at 69 to 81 K/ps, with its pressure corrected to DFT's, to 45% of their starting temperature, and then to 300 K in a few ps. VASP, in r²SCAN+rVV10 without spin, then relaxed each glass's atoms and volume at 0 K. Springs kept the hot anions from pairing. So fast a quench leaves more disorder than a real glass has, and the composition may really crystallise or unmix.", "cell": "Number 6 of 6. One cell's values scatter about the glass's.", "atoms_in_the_cell": {"O": 65, "Si": 6, "Sn": 24, "Zn": 5}, "structure": {"method": "A learned potential's quench, last relaxed in r²SCAN+rVV10 by our DFT code.", "cubic_cell_side_angstrom": 10.896, "positions_angstrom": {"O": [[10.36, 0.05, 5.41], [1.68, 5.44, 4.73], [4.9, 0.4, 4.86], [8.83, 0.15, 2.71], [7.63, 8.79, 9.16], [1.33, 3.13, 6.37], [5.63, 5.79, 5.01], [2.28, 7.96, 0.59], [8.92, 8.92, 0.51], [7.84, 4.57, 5.8], [3.56, 10.55, 1.31], [10.76, 2.82, 9.57], [0.61, 10.03, 1.89], [0.66, 3.82, 2.35], [8.07, 3.48, 2.57], [10.57, 6.84, 9.57], [2.54, 10.19, 5.67], [4.45, 4.7, 10.5], [3.35, 6.81, 9.17], [2.41, 1.82, 4.17], [3.3, 7.46, 3.25], [2.9, 3.16, 8.59], [2.89, 9.89, 9.19], [0.78, 8.37, 5.01], [5.1, 2.19, 2.28], [0.15, 9.76, 10.21], [5.52, 4.9, 8.3], [1.57, 5.35, 7.68], [5.46, 7.55, 7.94], [7.05, 8.55, 4.99], [3.68, 4.32, 6.29], [3.17, 7.27, 5.99], [9.26, 5.04, 0.71], [5.22, 8.04, 10.82], [9.83, 9.01, 7.44], [8.12, 6.3, 3.58], [8.37, 3.35, 9.83], [4.74, 9.66, 6.91], [6.58, 10.78, 0.65], [7.94, 6.81, 7.18], [9.51, 4.73, 7.8], [7.11, 5.88, 10.39], [9.03, 0.7, 10.12], [9.14, 1.89, 7.7], [6.11, 2.76, 0.06], [6.84, 8.3, 2.37], [5.98, 4.93, 2.05], [5.92, 3.18, 4.77], [1.58, 1.02, 10.48], [1.48, 8.2, 7.61], [10.37, 1.78, 1.41], [6.08, 2.56, 7.55], [9.15, 8.69, 3.79], [2.87, 5.63, 1.51], [0.79, 6.98, 2.44], [8.14, 1.45, 4.86], [0.89, 0.61, 7.59], [3.61, 4.12, 3.55], [3.63, 1.21, 7.04], [10.48, 2.77, 4.6], [7.58, 10.42, 6.62], [2.96, 2.71, 0.93], [10.1, 6.12, 5.71], [0.85, 4.82, 10.73], [4.41, 1.29, 9.7]], "Si": [[9.3, 2.08, 9.37], [2.39, 4.01, 7.29], [2.35, 7.05, 1.93], [3.98, 10.85, 6.12], [7.71, 7.85, 3.63], [8.87, 5.64, 6.63]], "Sn": [[1.04, 2.83, 0.49], [4.35, 2.12, 4.08], [2.61, 0.99, 8.74], [5.86, 4.29, 6.49], [3.55, 8.33, 7.91], [5.04, 3.16, 9.26], [7.0, 8.57, 7.19], [5.31, 6.42, 9.7], [6.99, 4.71, 3.8], [7.4, 4.25, 0.59], [8.43, 10.34, 4.76], [9.95, 4.91, 9.7], [9.64, 8.6, 9.38], [9.87, 10.71, 0.86], [1.01, 6.68, 6.25], [1.99, 9.93, 0.27], [3.68, 5.85, 4.66], [0.59, 9.72, 6.6], [6.89, 8.86, 0.44], [9.26, 2.03, 3.16], [4.94, 0.92, 0.73], [4.17, 4.14, 1.51], [1.45, 3.53, 4.12], [10.66, 1.83, 6.41]], "Zn": [[0.05, 8.64, 3.13], [2.72, 8.72, 4.53], [1.69, 6.44, 9.95], [7.34, 1.42, 6.75], [10.78, 5.49, 1.73]]}}, "density": {"method": "The volume that VASP's r²SCAN+rVV10 gave after the learned potential's quench.", "known_error": "It was 4% from the measured density (root mean square) in 45 oxide glasses and dense films.", "g_per_cm3": 5.63}, "thermal_conductivity": {"method": "Calculated by the harmonic theory of Allen and Feldman, in r²SCAN+rVV10 without spin, by our plane-wave PAW DFT code. That relaxed the cell's atoms again at its volume, to 0.003 eV/Å, and found its force constants by perturbation theory, at 500 eV and Γ. They were interpolated to 4×4×4 wavevectors, with the long-ranged forces of the Born charges. A mode's diffusivity sums its couplings to the others by the heat flux, and we gave that sum's delta function a Gaussian's standard deviation of 1.2 meV, which is four spacings of the lower half of the modes. The modes have Bose–Einstein statistics, and the structure is frozen at every temperature. Anharmonicity, the long free paths of sound waves, any electrons' heat and a film's interfaces are left out.", "known_error": "It usually reads low, and it failed its check on films. For about 55 bulk oxide glasses at room temperature, it gave a median 0.8 of the measured value, and 0.65 to 1.1 for eight in ten. About a quarter of those were measured as diffusivities, which we multiplied by our own heat capacities. For 19 oxide and nitride films the median was 0.8 too, but that range was 0.5 to 1.6, and it predicted the changes between one laboratory's films no better than assuming none. In–Zn and In–Ga–Zn oxides read 0.45 to 0.75, and no oxide of Hf or Zr could be checked. Other temperatures are nearly unchecked, and the cold values can be much lower still, as Si₃N₄'s was at 100 K.", "at_300_k_w_per_m_k": 0.676, "along_x_y_and_z_at_300_k_w_per_m_k": [0.627, 0.724, 0.678], "by_temperature_w_per_m_k": {"100 K": 0.383, "150 K": 0.501, "200 K": 0.582, "250 K": 0.637, "300 K": 0.676, "400 K": 0.725, "500 K": 0.752, "600 K": 0.768}}, "dielectric_response": {"method": "Perturbation theory in r²SCAN+rVV10 by our DFT code, on a shifted 2×2×2 mesh, with the ions' part from the harmonic modes at Γ. One soft mode can dominate that part in a cell.", "known_error": "These weren't themselves checked against measurements. In 356 oxide cells both constants were a median 2% above those of a method in VASP, whose static constant erred by about 25% against measured oxides. That one was 1.6 to 1.8 times too high for five of nine films with much La or Zr, and only 0.4 to 0.6 of the four highest measured constants, those of Nb₂O₅, SrTa₂O₆, LaLuO₃ and a bismuth borate.", "electronic_dielectric_constant": 3.75, "static_dielectric_constant": 11.6, "mean_born_charges_e": {"O": -1.95, "Si": 3.33, "Sn": 4.0, "Zn": 2.17}}, "run_times": ["r²SCAN+rVV10 relaxation, perturbation theory with a field and Allen–Feldman sums in our DFT code (100 atoms): 548 s on 16 vCPUs (AMD EPYC)."]}